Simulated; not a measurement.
{"formula": "MnRuIrGe", "space_group": "F-43m", "property": "Mössbauer parameters", "of": {"nucleus": "99Ru"}, "method": {"name": "r²SCAN", "program": "dft", "known_error": "In our tests its isomer shifts missed 11 measured ones by 0.06 mm/s on average, of a range of 1.9."}, "notes": ["The parameters are for atoms at rest. Velocities are for the γ ray of 89.4 keV. The coupling is eQVzz, for the excited level's tabulated quadrupole moment Q of +231 mb (Stone, IAEA, INDC(NDS)-0833, 2021).", "The hyperfine field rests on the calculated magnetic order, leaves out its orbital and dipolar parts, which can be as large, and isn't given as a value. In our tests on two oxides, with parallel spins, it was 0.9 and 2.9 times the measured one.", "The isomer shift is against Ru metal, from the density at the nucleus by a straight line that is fitted to the measured shifts of 11 sites. Four of those are complex ions, which we calculated in salts of our own choice. We haven't compared this nucleus's calculated couplings with measured ones.", "Spin–orbit coupling is left out, which can move the gradients at and beside Ir. In our tests it moved some heavy elements' by next to nothing, and Bi's in Bi₂Se₃ by over half.", "The gradients are those of the magnetic state, whose order, uneven filling of the orbitals or slight distortion can give a site a gradient or an asymmetry that the structure's symmetry forbids.", "A range runs over a site's atoms, which the magnetic state makes differ.", "The remaining notes are on the crystal's structure and ground state.", "r²SCAN can give a metal moments that are too large, or that the real one lacks, and can choose the wrong order."], "caution": "Some of these results are doubtful; see the notes after them.", "structure": {"cell": {"a": 6.023}, "sites": [["Mn", "4a", 0, 0, 0], ["Ru", "4c", 0.25, 0.25, 0.25], ["Ir", "4d", 0.75, 0.75, 0.75], ["Ge", "4b", 0.5, 0.5, 0.5]], "relaxed_in": "r²SCAN", "starting_structure": "a calculated one from the Alexandria database"}, "values": {"sites": {"Ru": {"isomer_shift_mm_per_s": {"from": -0.63, "to": -0.58}, "quadrupole_coupling_mm_per_s": {"from": -0.03, "to": 0.13}, "Vzz_1e21_V_per_m2": {"from": -0.35, "to": 1.68}, "asymmetry": 0, "Vzz_axis": "along ⟨111⟩ (along its bonds to Ge and Mn)", "contact_hyperfine_field_T": null}}}, "ground_state": {"method": "r²SCAN", "program": "dft", "energy_above_hull_meV_per_atom": 19, "magnetic_order": "antiferromagnetic"}, "notes_on_the_results": {"notes": ["At Ru, a coarser mesh of k-points changes the quadrupole coupling by 0.01 mm/s.", "At Ru the calculation gives a contact hyperfine field of size 7.1 to 23.4 T.", "By Löwdin's projections, Ru's d orbitals hold 7.59 electrons, and dxy + dx²−y² − (dxz + dyz)/2 − dz² is +0.04, with z along the axis of Vzz. These counts move charge from anions to cations, so they compare only between sites with like neighbours, and to about 0.03 electron. A positive imbalance makes Vzz more positive, but uneven p orbitals, which aren't counted, often outweigh it.", "The structure's symmetry would allow no gradient at Ru, but the magnetic order, or a distortion too slight to be shown, breaks that symmetry.", "The remaining notes are on the crystal's structure and ground state.", "In its magnetic order, a distortion strains the crystal by up to 0.2% and shifts atoms by up to 0.03 Å, which is averaged out in the structure that is given."]}, "run_times": {"this_property": ["r²SCAN single point with electric field gradients, 2 runs (16 atoms, spin-polarised): 31 s (432 k-points) and 73 s (1,024 k-points) on 16 vCPUs (AMD EPYC).", "r²SCAN single point (16 atoms, 1,024 k-points, spin-polarised): 81 s on 16 vCPUs (AMD EPYC).", "Together these used 49 vCPU-minutes."]}}